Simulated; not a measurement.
{"formula": "CsY(BH4)4", "space_group": "I4_1/a", "property": "relaxed structure and formation energy", "method": {"name": "r²SCAN", "program": "dft", "known_error": "On compounds other than oxides and halides in our tests, it missed measured formation enthalpies by 0.06 eV per atom and volumes by 1.6% on average. Its competing phases and elements may have used one too. Put on one zero, their energies agreed within 0.13 meV per atom in nine of ten, but about one magnetic run in fifty ended in another state."}, "notes": ["The hull is built from a list of measured and predicted phases of these elements, in the same method. Most of those were relaxed by a learned potential and then loosely by DFT, which in a few left the potential's cell as it was.", "In our tests the cohesive energies of 22 transition metals missed by 0.4 eV per atom on average, and a compound carries its elements' errors in proportion.", "The formation energy leaves out zero-point energy, which matters with so much hydrogen.", "A label such as H1 counts that element's sites, in the structure's order.", "The formation energy is relative to bcc Cs, hcp Y (ferromagnetic in r²SCAN, unlike the real metal; the moments lower that metal by about 40 meV per Y atom), α-rhombohedral B and H₂ molecules.", "Our list of phases has no other structure of this formula, so none was compared.", "The gap in r²SCAN is typically 20 to 30% too narrow, by our tests."], "values": {"formation_energy_eV_per_atom": -0.373, "energy_above_hull_meV_per_atom": 0, "cohesive_energy_eV_per_atom": 3.42, "band_gap_eV": 6.55, "gap_is_direct": false, "least_direct_gap_eV": 6.57, "density_g_per_cm3": 1.75, "volume_Å3_per_atom": 12.15, "magnetic_order": "none", "dimensions_of_bonding": 3, "is_polar": false, "nearest_neighbours_Å": {"B–H": 1.2, "Y–H": 2.3, "Cs–H": 3.14}, "neighbours": {"Cs": "12 H (4 at 3.14 and 8 at 3.32 Å)", "Y": "12 H (4 at 2.30, 4 at 2.32 and 4 at 2.33 Å) [distorted YH₁₂ cuboctahedron]", "B": "4 H (1 at 1.20, 2 at 1.23 and 1 at 1.24 Å)", "H1 and H4": "1 B at 1.23 Å and 1 Y at 2.30 to 2.33 Å", "H2": "1 B at 1.24 Å, 1 Y at 2.32 Å and 1 Cs at 3.32 Å", "H3": "1 B at 1.20 Å and 2 Cs at 3.14 and 3.32 Å"}, "shortest_distances_of_other_pairs_Å": {"Y–B": 2.48}, "lowest_mixture_of_other_formulas": [{"formula": "Y(BH4)3", "space_group": "Fm-3c", "share_of_atoms": 0.727, "formation_energy_eV_per_atom": -0.335, "structure_is_by_analogy": true}, {"formula": "CsBH4", "space_group": "F-43m", "share_of_atoms": 0.273, "formation_energy_eV_per_atom": -0.46, "structure_is_from": "the Materials Project"}], "energy_above_that_mixture_meV_per_atom": -3}, "structure": {"origin_choice": 2, "cell": {"a": 7.576, "c": 18.629}, "sites": [["Cs", "4a", 0, 0.25, 0.125], ["Y", "4b", 0, 0.25, 0.625], ["B", "16f", 0.1124, -0.0022, 0.6962], ["H", "16f", 0.0435, 0.4712, 0.7099], ["H", "16f", 0.1203, 0.4681, 0.369], ["H", "16f", 0.1271, 0.0801, 0.9805], ["H", "16f", 0.1151, 0.446, 0.543]], "relaxed_in": "r²SCAN", "before_relaxation": {"source": "a calculated one from the Materials Project", "space_group": "I4_1/a", "origin_choice": 2, "cell": {"a": 7.669, "c": 18.885}, "sites": [["Cs", "4a", 0, 0.25, 0.125], ["Y", "4b", 0, 0.25, 0.625], ["B", "16f", 0.1155, 0.0009, 0.6965], ["H", "16f", 0.0043, 0.4228, 0.7279], ["H", "16f", 0.0574, 0.4503, 0.3611], ["H", "16f", 0.1306, 0.0783, 0.9803], ["H", "16f", 0.1405, 0.4809, 0.5654]]}}, "notes_on_the_results": {"notes": ["DFT reaches this structure both by itself and after a learned potential has taken the relaxation's first steps. No distortion of lower symmetry was looked for, except any that an order of spins or orbitals brings, so the crystal may be unstable against one.", "Through its 12 H, Y shares faces with 4 B. Through its 4 H, B shares a face with 1 Y. That count leaves out Cs.", "The relaxed crystal is itself among the listed phases, one from the Materials Project, and the Materials Project or the COD lists a sample in its space group.", "No moments survive from a start with parallel spins.", "The band gap is indirect, from a point near k = (0.22, 0.08, 0) to the zone-boundary point k = (0, 0, 1). The least direct gap lies at the zone-boundary point k = (0, 0, 1). Here k is in the reciprocal axes of the conventional cell."]}, "run_times": {"relaxation_and_ground_state": ["The learned potential PET-MAD, first guess at the structure, which DFT may not use (44 atoms): 14 s on 4 vCPUs (Intel Xeon).", "r²SCAN single point, 3 runs (44 atoms): from 5 s (3×3×3 k-mesh, spin-polarised) to 7 s (75 k-points) on 16 vCPUs (AMD EPYC), summing to 19 s.", "r²SCAN relaxation, 2 runs (44 atoms, 7 steps): 9 s (3×3×3 k-mesh) and 9 s (16 k-points) on 16 vCPUs (AMD EPYC).", "r²SCAN single point with band energies, 3 runs (44 atoms, 3×3×3 k-mesh): from 7 s (bands at 13 k-points) to 9 s (bands at 15 k-points) on 16 vCPUs (AMD EPYC), summing to 25 s.", "Together these used 17 vCPU-minutes."]}}